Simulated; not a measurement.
{"formula": "Sr2Ir2Al", "space_group": "C2/c", "property": "optical response and colour of a metal", "method": {"name": "r²SCAN", "program": "dft", "known_error": "In our tests on 21 metals, its reflectance near 633 nm missed the measured one by 4 percentage points in the median, but by 19 to 28 in copper, TiN and AuAl₂, and in an earlier test by 38 in VN."}, "notes": ["The spectrum is that of independent particles, without local fields or spin–orbit coupling. The free electrons' damping isn't calculated, but taken as 0.1 eV. The transitions between bands are smeared by 0.1 eV, and their lifetimes, which would smooth peaks and dips, are left out.", "A reflectance is a flat surface's at normal incidence, and the colour is that of its mirror reflection in daylight. They and ε are means over polarisations. The film is free-standing and has that mean ε, and the sunlight is AM1.5G. The sphere is far smaller than the wavelength, and a value for a range is a mean over photon energy.", "The lowest plasmon is taken as the first energy at which ε₁ rises through zero with an ε₂ under 2, or under 5 if that zero is sharp. The strongest peak of energy loss can lie far higher. Over 8 eV ε₁ often grazes zero, so the plasmon can be many eV wide, and another zero could have counted. Its energy hasn't been tested against measurement."], "structure": {"cell": {"a": 10.106, "b": 6.116, "c": 7.603, "beta": 101.06}, "sites": [["Sr", "8f", 0.1468, 0.1329, 0.1402], ["Ir", "8f", 0.1371, 0.3543, 0.509], ["Al", "4e", 0, 0.5682, 0.25]], "relaxed_in": "r²SCAN", "starting_structure": "a calculated one from the Alexandria database"}, "values": {"unscreened_plasma_energy_of_free_electrons_eV": 2.69, "least_unscreened_plasma_energy_over_polarisations_eV": 2.29, "polarisation_of_plasmon_and_onset": "in the direction in which the crystal conducts best", "lowest_plasmon_eV": 10.99, "interband_onset_eV": null, "reflectance_percent": {"450 nm": 45, "550 nm": 45, "633 nm": 45, "650 nm": 46}, "permittivity_at_633_nm": {"ε1": 2.6, "ε2": 15}, "interband_ε2": {"0.5 eV": 30, "0.75 eV": 24, "1 eV": 22, "1.25 eV": 17, "1.5 eV": 17, "2 eV": 15, "3 eV": 12, "5 eV": 5.1}, "colour_CIELAB": {"L*": 73, "a*": 0, "b*": 0, "C*": 0}, "sunlight_absorbed_by_an_opaque_piece_percent": 52, "daylight_through_a_10_nm_film_percent": 30, "width_of_hyperbolic_range_eV": 0.0, "absorption_of_a_small_sphere_in_water_um2_per_um3": {"400 to 700 nm": 15, "700 to 1350 nm": 6.1}, "mean_interband_ε2_from_800_to_2500_nm": 21}, "ground_state": {"method": "r²SCAN", "program": "dft", "energy_above_hull_meV_per_atom": 39, "magnetic_order": "none"}, "notes_on_the_results": {"notes": ["The free electrons' plasma energy is 2.69 eV (3.0 at 22° from a, 2.7 along b and 2.3 at 33° from c). The plasmon is given for light polarised in the direction in which the crystal conducts best. That polarisation's ε₁ first rises through zero at 0.72 eV, but with an ε₂ of 37 that is too damped to count as a plasmon. The lowest zero that is sharp, or has little loss, is the plasmon at 10.99 eV.", "For light polarised in the direction in which the crystal conducts best, the ε₂ of the transitions between bands is already over 1 at 0.3 eV, the lowest energy that is looked at, so no onset is given. A clear window, in which it stays under 1 just above the plasmon, is looked for only where the plasmon lies under 5 eV.", "At 633 nm, by axis, ε is −1.7 + 22i at 26° from c, 3.9 + 14i at 37° from a and 5.6 + 9.9i along b. Depending on the polarisation, the reflectance runs from 36 to 57%, a contrast of 21 points.", "The absorption of a small sphere of it in water has no strong, clear peak between 0.5 and 5 eV, but rises to 94 μm² per μm³ by 5 eV. The sphere's plasmon needs ε₁ near −3.5 and a small ε₂.", "From 1.88 eV to 3.77 eV, ε₁ is negative for one polarisation and positive for another, and that is the widest of several such stretches. But to count as hyperbolic it has to be larger in size than ε₂ in both, and no such range is 0.05 eV wide. Within that stretch it comes nearest at 3.55 eV, where ε is −3.2 + 9.9i at 35° from a and 4.1 + 12i along b."]}, "run_times": {"this_property": ["r²SCAN single point with independent-particle optics (10 atoms, 288 k-points, 144-point k-mesh for the optics, 163 bands, k·p interpolation between the k-points): 63 s on 16 vCPUs (AMD EPYC)."]}}